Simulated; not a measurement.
{"material": "amorphous TeO₂", "defect": "Ta in place of Te", "method": "These results are calculated by density functional theory, in the hybrid HSE06 unless a key names another functional. The film is modelled by 6 periodic cells, with no surface, which were chosen from 8 for a low energy and a wide gap. First the learned potential PET-MAD-S 1.6 quenched them from the melt at about 50 K/ps, with springs to keep hot anions from pairing. r²SCAN then aged each by keeping whichever of over 100 local disturbances lowered it, and r²SCAN+rVV10 relaxed it to zero stress. Plain r²SCAN then relaxed its atoms once more. Each site is a random Te atom of a cell. The film only relaxes about the defect, and isn't melted or annealed with it, so an impurity that was there during growth may be bonded otherwise. Our plane-wave PAW DFT code relaxed each charge at fixed volume and spin, first in r²SCAN (500 eV) from distorted starts and from the neighbouring charges' structures, and then in HSE06 (450 eV) from the best of those, at Γ. Spin–orbit coupling and zero-point motion are left out. Charged cells have Kumagai and Oba's correction, and vertical levels that of Gake et al., both in our own code, with the film's dielectric constants from perturbation theory in r²SCAN, at Γ in one to three of its cells.", "known_error": "In our tests, mostly on vacancies, H and main-group guests in oxides and nitrides, a site's thermodynamic level in HSE06 moved by 0.05 eV in VASP at the same structures (root mean square), by 0.2 in a cell four times as large, and by 0.2 with 60% more starts, which moved a mean of six sites by 0.1. Most hardly moved, and a few by 1 eV or more. Those starts moved HSE06's vertical levels by 0.4 eV, and formation energies in both HSE06 and r²SCAN by 0.2, apart from two sites in Si₃N₄. Where we compared them, HSE06's gaps of such cells lay from about 1.5 eV under measured ones (SiO₂ and AlN) to about 1 over (Nb₂O₅), so whether a level near an edge is in a real film's gap isn't settled.", "check_against_measurements": "In HSE06, eleven vertical levels in amorphous oxides were 0.9 eV from measured absorption, photoemission and detrapping energies (root mean square), which misses our bar of 0.6, though an absorption also has the attraction that these leave out. The error in a change was 1.2 eV, against 2.1 for predicting none. HSE06's thermodynamic levels in two silicate glasses failed against redox potentials in melts: under 80% of pairs were in order, and changes were worse than predicting none. A melt compensates each charge and these cells don't, and the errors follow the defect's charge, by about 1 eV for each unit.", "definitions": "A level is the Fermi level at which two relaxed charges are equal in energy, whatever barrier lies between them. A vertical level keeps the atoms of its first charge, and has no attraction between electron and hole. Each method's edges are its own highest filled and lowest empty levels of the same cell with nothing added. They can be tail states, and they and the film's own traps can lie on the miscoordinated atoms that a fast quench leaves. U is the level at which a charge gains an electron less that at which it loses one. It is given only at sites where every carrier is on or beside the defect, and the spin on the Ta changes in both steps with no bond between anions made or broken, so its mean needn't be the difference of the mean levels. A carrier counts as spread if under about half of it lies in a sphere of 15 atoms' volume. So small a cell can't hold a shallow, hydrogen-like state. A state with no unpaired electron is spin-restricted. Each method has its own state of each charge, which is the lowest that it found, except that one with a spread carrier has to be 0.7 eV lower to count, and one with a carrier trapped elsewhere 0.5 eV. Charges that weren't tried can be lower, as the film itself can trap further carriers. A bond is any contact within 0.45 Å of the covalent radii's sum that no third atom bridges at over 80°. Formation energies have the Fermi level at the method's own valence edge, and exchange atoms with bcc Ta and trigonal Te. They leave out what the glass itself gained, where undoing the defect shows a gain. If the Ta held all the change, its formal valence would be the charge plus 4. An atom's spin or share is that in its Voronoi cell.", "charges_tried": ["+1", "0", "−1"], "site": "6 of 6", "place_angstrom": [4.98, 8.68, 9.41], "bonds_of_the_Te_that_was_there_in_r2scan": "O at 1.88, O at 2.00, O at 2.07, O at 2.26, O at 2.26 Å", "the_host_cells_atoms_by_number_of_bonds_in_r2scan": {"O": {"1": 6, "2": 59, "3": 3}, "Te": {"3": 7, "4": 23, "5": 4}}, "structure_before_relaxing_made_from_the_r2scan_host": {"lattice_angstrom": [[11.893, 0.335, 0.009], [0.335, 11.0, 0.235], [0.012, 0.231, 12.333]], "positions_angstrom": {"O1": [7.55, 8.55, 1.08], "O2": [6.77, 0.76, 7.57], "O3": [0.49, 6.57, 5.17], "O4": [11.77, 10.83, 11.58], "O5": [7.14, 11.31, 1.65], "O6": [11.79, 1.25, 8.59], "O7": [9.92, 4.62, 5.18], "O8": [5.36, 3.52, 10.26], "O9": [9.12, 1.61, 8.93], "O10": [6.45, 7.18, 3.12], "O11": [2.31, 1.28, 10.06], "O12": [8.0, 2.45, 2.32], "O13": [5.99, 5.73, 5.47], "O14": [1.18, 7.8, 7.3], "O15": [2.62, 2.95, 5.1], "O16": [5.87, 5.89, 0.74], "O17": [2.37, 4.57, 7.22], "O18": [4.67, 8.47, 11.64], "O19": [0.33, 5.23, 8.66], "O20": [9.49, 1.94, 4.45], "O21": [5.15, 10.5, 9.87], "O22": [4.75, 3.03, 7.01], "O23": [12.02, 5.08, 3.08], "O24": [9.6, 10.71, 3.03], "O25": [7.17, 8.66, 9.95], "O26": [8.67, 8.79, 7.75], "O27": [10.53, 3.58, 7.85], "O28": [7.69, 4.19, 4.2], "O29": [2.49, 6.7, 11.8], "O30": [4.27, 6.38, 3.49], "O31": [3.87, 4.59, 1.78], "O32": [3.88, 9.08, 4.12], "O33": [2.95, 2.08, 1.41], "O34": [7.34, 9.42, 3.81], "O35": [8.97, 10.5, 5.77], "O36": [11.97, 7.04, 1.03], "O37": [1.68, 7.37, 3.15], "O38": [3.4, 7.02, 5.8], "O39": [10.39, 8.61, 10.47], "O40": [5.71, 2.93, 1.18], "O41": [11.02, 10.19, 7.47], "O42": [11.5, 9.58, 4.54], "O43": [5.98, 11.1, 5.32], "O44": [7.02, 6.63, 7.92], "O45": [2.05, 9.34, 12.25], "O46": [8.48, 6.97, 4.86], "O47": [4.93, 9.66, 1.68], "O48": [6.75, 1.27, 10.22], "O49": [10.68, 5.1, 12.23], "O50": [0.17, 1.71, 5.9], "O51": [1.97, 10.31, 7.0], "O52": [6.76, 5.85, 10.38], "O53": [2.38, 4.11, 10.01], "O54": [2.14, 0.41, 4.41], "O55": [8.4, 6.03, 1.86], "O56": [5.5, 9.28, 7.5], "O57": [9.94, 6.26, 7.27], "O58": [1.45, 4.14, 0.64], "O59": [4.45, 5.66, 8.64], "O60": [4.56, 1.49, 11.74], "O61": [11.83, 10.4, 1.81], "O62": [11.96, 3.03, 10.88], "O63": [12.06, 2.37, 2.12], "O64": [8.02, 4.12, -0.04], "O65": [9.77, 2.14, 0.13], "O66": [2.4, 10.34, 2.27], "O67": [8.94, 10.88, 11.44], "O68": [3.01, 8.86, 9.11], "Te69": [5.48, 11.16, 7.09], "Te70": [7.69, 6.2, 12.4], "Te71": [3.32, 7.79, 0.53], "Te72": [5.19, 7.44, 4.88], "Te73": [11.39, 11.17, 3.56], "Te74": [8.03, 11.14, 4.19], "Te75": [7.47, 2.13, 0.58], "Te76": [11.85, 6.94, 3.16], "Te77": [4.01, 3.16, 0.29], "Te78": [0.59, 5.75, 12.0], "Te79": [1.16, 2.48, 9.3], "Te80": [8.04, 5.36, 5.77], "Te81": [1.28, 10.76, 0.58], "Te82": [9.39, 3.54, 3.5], "Te83": [11.35, 5.13, 6.92], "Te84": [6.1, 4.81, 8.95], "Te85": [4.83, 1.62, 9.88], "Te86": [1.46, 3.27, 2.43], "Te87": [3.81, 4.18, 5.95], "Te88": [10.31, 9.65, 11.97], "Te89": [1.27, 9.33, 8.45], "Te90": [10.04, 9.01, 6.4], "Te91": [10.11, 3.62, 11.16], "Te92": [8.23, 7.83, 2.92], "Te93": [1.81, 8.01, 5.26], "Te94": [2.32, 5.6, 8.85], "Te95": [10.45, 1.68, 7.33], "Te96": [3.95, 10.72, 3.24], "Te97": [8.3, 7.42, 9.07], "Te98": [8.28, 11.15, 9.47], "Te99": [6.38, 9.96, 0.51], "Te100": [1.98, 1.24, 6.09], "Te101": [5.51, 5.2, 2.56], "Ta102": [4.98, 8.68, 9.41]}}, "gap_in_hse06_ev": 3.91, "gap_in_r2scan_ev": 3.09, "levels": [{"charges": "+1/0", "above_valence_edge_in_hse06_ev": 2.63, "below_conduction_edge_in_hse06_ev": 1.28, "above_valence_edge_in_r2scan_ev": 2.08, "notes_on_hse06": ["Here a carrier lies mainly on the film's atoms beyond the defect's first neighbours at charge 0, in a trap that the film has anyway or that the defect made."]}, {"charges": "0/−1", "above_valence_edge_in_hse06_ev": 2.08, "below_conduction_edge_in_hse06_ev": 1.83, "above_valence_edge_in_r2scan_ev": 1.66, "notes_on_hse06": ["Here a carrier lies mainly on the film's atoms beyond the defect's first neighbours at charge 0 and −1, in a trap that the film has anyway or that the defect made."]}, {"charges": "+1/−1", "above_valence_edge_in_hse06_ev": 2.36, "below_conduction_edge_in_hse06_ev": 1.55, "above_valence_edge_in_r2scan_ev": 1.87, "notes_on_hse06": ["Here a carrier lies mainly on the film's atoms beyond the defect's first neighbours at charge −1, in a trap that the film has anyway or that the defect made."]}], "states_in_hse06": [{"charge": "+1", "unpaired_electrons": 0, "lowest_of_the_charges_tried_at_fermi_levels": "below 2.36 eV", "formation_energy_in_r2scan_ev": -8.45, "correction_included_in_hse06_ev": 0.03, "bonds_of_the_added_Ta": "O at 1.91, O at 1.97, O at 2.00, O at 2.00, O at 2.01, O at 2.03 Å", "unpaired_electrons_tried_in_either_method": [0], "starts": {"HSE06": 1, "r²SCAN": 9}, "largest_force_ev_per_angstrom": 0.017, "relaxed_positions_of_atoms_that_moved_over_0.15_angstrom": {"O8": [5.22, 3.86, 10.2], "O9": [9.17, 1.43, 8.97], "O15": [2.03, 3.19, 5.41], "O16": [6.07, 5.96, 0.69], "O17": [3.12, 4.63, 7.58], "O18": [4.62, 8.4, 11.47], "O19": [0.4, 5.21, 8.49], "O20": [9.35, 1.91, 4.48], "O22": [4.63, 2.7, 6.32], "O25": [6.97, 8.35, 9.81], "O26": [8.85, 8.94, 7.88], "O27": [10.63, 3.46, 7.76], "O29": [2.36, 6.79, 11.76], "O31": [3.93, 4.75, 1.57], "O38": [3.37, 6.98, 5.65], "O39": [10.39, 8.48, 10.71], "O41": [11.21, 10.16, 7.39], "O43": [6.05, 10.88, 5.36], "O44": [7.25, 6.78, 7.56], "O50": [0.1, 1.37, 5.85], "O51": [2.19, 10.25, 7.0], "O52": [7.37, 5.61, 9.96], "O53": [2.23, 4.17, 10.09], "O54": [2.41, 0.62, 4.45], "O55": [8.58, 6.01, 1.86], "O56": [5.48, 9.25, 7.68], "O59": [4.84, 6.62, 9.27], "O68": [3.14, 8.72, 9.07], "Te70": [7.93, 6.17, 12.46], "Te80": [7.84, 5.42, 5.87], "Te83": [11.23, 4.99, 6.68], "Te84": [5.9, 5.05, 8.95], "Te85": [4.76, 1.47, 9.88], "Te87": [3.65, 4.11, 5.78], "Te89": [1.42, 9.28, 8.39], "Te94": [2.16, 5.64, 8.91], "Te97": [8.36, 7.33, 8.95]}}, {"charge": "0", "unpaired_electrons": 1, "carriers": "some trapped elsewhere in the film", "formation_energy_in_r2scan_ev": -6.37, "bonds_of_the_added_Ta": "O at 1.92, O at 1.92, O at 2.01, O at 2.01, O at 2.02, O at 2.06 Å", "atoms_with_most_spin": [{"atom": "Te89", "spin": 0.64, "from_the_added_atom_angstrom": 3.7, "bonds": "O at 1.90, O at 1.95, O at 2.31 Å"}], "other_minima": [{"uncorrected_energy_over_this_in_hse06_ev": 0.17, "unpaired_electrons": 1}], "unpaired_electrons_tried_in_either_method": [1], "starts": {"HSE06": 2, "r²SCAN": 12}, "largest_force_ev_per_angstrom": 0.025, "relaxed_positions_of_atoms_that_moved_over_0.15_angstrom": {"O3": [1.11, 6.7, 4.61], "O4": [11.85, 10.72, 11.67], "O6": [11.89, 1.2, 8.48], "O7": [9.99, 4.38, 5.24], "O8": [5.18, 3.84, 10.17], "O9": [9.18, 1.4, 8.93], "O11": [2.48, 1.61, 10.11], "O14": [1.27, 7.28, 7.2], "O15": [1.96, 3.13, 5.35], "O16": [6.07, 5.94, 0.67], "O17": [2.82, 4.77, 7.48], "O18": [4.59, 8.38, 11.45], "O21": [5.11, 10.57, 10.01], "O22": [4.51, 2.87, 6.43], "O23": [11.92, 5.37, 2.88], "O25": [6.93, 8.32, 9.79], "O27": [10.77, 3.47, 7.74], "O29": [2.21, 6.9, 11.71], "O31": [3.92, 4.82, 1.54], "O33": [2.92, 2.28, 1.43], "O36": [11.53, 7.09, 0.76], "O37": [1.87, 7.28, 2.13], "O38": [3.61, 7.11, 5.89], "O42": [11.56, 9.76, 4.71], "O43": [6.06, 10.84, 5.35], "O44": [7.19, 6.74, 7.49], "O45": [2.3, 9.5, 12.38], "O49": [10.48, 5.14, 11.91], "O50": [0.1, 1.24, 5.77], "O51": [2.08, 10.26, 7.23], "O52": [7.3, 5.58, 9.87], "O53": [2.19, 4.39, 10.02], "O54": [2.58, 0.49, 4.67], "O55": [8.58, 5.96, 1.82], "O56": [5.44, 9.24, 7.68], "O57": [9.81, 6.11, 7.19], "O58": [1.28, 4.31, 0.55], "O59": [4.76, 6.62, 9.25], "O63": [12.05, 2.61, 2.26], "O66": [2.39, 10.53, 2.45], "Te70": [7.91, 6.14, 12.41], "Te76": [12.09, 7.24, 2.8], "Te78": [0.39, 5.84, 11.82], "Te79": [1.31, 2.81, 9.34], "Te80": [7.83, 5.39, 5.86], "Te83": [11.2, 5.01, 6.69], "Te84": [5.79, 5.06, 8.91], "Te86": [1.39, 3.58, 2.37], "Te87": [3.49, 4.18, 5.75], "Te89": [1.51, 9.9, 9.0], "Te91": [10.07, 3.52, 10.99], "Te93": [1.96, 8.05, 5.63], "Te94": [1.95, 5.97, 8.72], "Te95": [10.49, 1.48, 7.26], "Te97": [8.3, 7.31, 8.9], "Te100": [1.91, 1.24, 6.22], "Ta102": [4.95, 8.61, 9.59]}}, {"charge": "−1", "unpaired_electrons": 0, "carriers": "some trapped elsewhere in the film", "lowest_of_the_charges_tried_at_fermi_levels": "above 2.36 eV", "formation_energy_in_r2scan_ev": -4.72, "correction_included_in_hse06_ev": 0.09, "bonds_of_the_added_Ta": "O at 1.90, O at 1.95, O at 2.00, O at 2.01, O at 2.01, O at 2.06 Å", "trapped_pairs": [{"what": "a pair of electrons", "mainly_on": [{"atom": "Te100", "share": 0.45, "from_the_added_atom_angstrom": 5.4, "bonds": "O at 1.94, O at 2.11, O at 2.15 Å"}]}], "other_minima": [{"uncorrected_energy_over_this_in_hse06_ev": 0.14, "unpaired_electrons": 0}], "unpaired_electrons_tried_in_either_method": [0, 2], "starts": {"HSE06": 2, "r²SCAN": 16}, "largest_force_ev_per_angstrom": 0.021, "relaxed_positions_of_atoms_that_moved_over_0.15_angstrom": {"O1": [7.78, 8.56, 1.18], "O2": [6.73, 0.62, 7.47], "O4": [11.55, 10.87, 11.57], "O8": [5.23, 3.89, 10.2], "O9": [9.09, 1.39, 8.9], "O10": [6.64, 7.09, 3.14], "O14": [1.32, 7.76, 7.35], "O15": [2.02, 3.31, 5.54], "O16": [6.12, 5.97, 0.69], "O17": [3.22, 4.77, 7.63], "O18": [4.56, 8.48, 11.52], "O19": [0.42, 5.2, 8.48], "O20": [9.24, 1.97, 4.54], "O22": [4.64, 2.76, 6.42], "O24": [9.77, 10.81, 3.0], "O25": [6.96, 8.36, 9.79], "O26": [8.93, 8.98, 7.88], "O27": [10.68, 3.44, 7.74], "O28": [7.7, 4.36, 4.18], "O30": [4.38, 6.42, 3.31], "O31": [3.96, 4.73, 1.58], "O32": [3.7, 8.93, 3.95], "O34": [7.66, 9.36, 3.96], "O35": [9.22, 10.61, 5.77], "O38": [3.43, 6.99, 5.62], "O39": [10.19, 8.44, 10.88], "O41": [11.3, 10.18, 7.39], "O42": [11.66, 9.54, 4.46], "O43": [5.79, 10.77, 5.3], "O44": [7.29, 6.85, 7.51], "O45": [1.8, 9.24, 11.93], "O47": [5.29, 9.48, 2.03], "O48": [6.65, 1.46, 10.07], "O50": [0.17, 1.32, 5.92], "O51": [2.25, 10.29, 7.19], "O52": [7.41, 5.62, 9.89], "O53": [2.26, 4.17, 10.12], "O54": [1.61, -0.12, 3.58], "O55": [8.66, 5.91, 1.85], "O56": [5.38, 9.23, 7.7], "O57": [9.93, 6.11, 7.28], "O59": [4.85, 6.64, 9.33], "O61": [12.11, 10.42, 1.82], "O66": [2.93, 10.15, 1.42], "O67": [8.74, 10.8, 11.53], "O68": [3.12, 8.68, 9.17], "Te70": [7.99, 6.15, 12.47], "Te71": [3.16, 7.9, 0.4], "Te72": [5.14, 7.5, 4.72], "Te73": [11.85, 11.2, 3.6], "Te74": [8.35, 11.23, 4.13], "Te80": [7.85, 5.47, 5.89], "Te81": [1.23, 10.72, 0.32], "Te83": [11.26, 4.99, 6.7], "Te84": [5.89, 5.07, 8.95], "Te85": [4.69, 1.48, 9.87], "Te87": [3.66, 4.17, 5.83], "Te88": [10.14, 9.71, 12.18], "Te89": [1.4, 9.25, 8.47], "Te92": [8.36, 7.83, 3.08], "Te94": [2.16, 5.65, 8.98], "Te95": [10.55, 1.52, 7.25], "Te96": [3.74, 10.58, 3.08], "Te97": [8.37, 7.36, 8.95], "Te98": [8.09, 11.16, 9.45], "Te99": [6.52, 9.91, 0.71], "Te100": [2.06, 1.31, 6.36], "Te101": [5.6, 5.22, 2.42]}}]}